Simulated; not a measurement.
{"formula": "NaSrYBr6", "space_group": "P-31c", "property": "orbital make-up of the electronic states", "method": {"name": "r²SCAN+rVV10, with Löwdin's projections of the states", "program": "our DFT code", "known_error": "In our tests on 61 crystals, our DFT code and VASP agreed within 0.05 eV on a centre and 1 point on a share nine times in ten, but another choice of orbitals often changes a share by 10 to 60% of itself, and typically moves a centre by 0.1 eV, or by 0.3 for an early metal's d and 0.7 for a metal's p."}, "notes": ["Our DFT code projects the states on free atoms' orbitals, made orthogonal by Löwdin's method, and our own script averages over energy, so counts and shares are approximate.", "A shell's centre is the mean energy of the middle 80% of its filled states, over all its element's atoms, and its marks are the means around their 10% and 90% points. Its count includes its share of the bonds, so a formally empty shell has one too.", "Energies are from the valence-band top, and states are counted down to −17 eV. A shell may have gaps between its marks, so its centre is a mean and needn't be a level. Weight in a distant band can pull a mark far out, and the centre too.", "The shares of the highest filled and the lowest empty state are means over any states that are degenerate with them. Those within 0.3 eV can differ, since a flatter band nearby can outweigh that state.", "The rest of the states lies in shells that aren't named, such as most elements' outer s, or in no orbital, as between the atoms. Most metals' empty p shells aren't projected on, so their neighbours' counts and shares take in part of that weight.", "The empty d shell of Sr is projected on for the shares, and not for the counts.", "The d shells of Sr and Y are wide enough to take in part of the neighbours' states, so their weight in the filled states can be too high.", "These states are calculated without spin–orbit coupling, which would split Br 4p.", "The remaining notes are on the crystal's structure and ground state.", "The gap of a halide in r²SCAN+rVV10 is typically 25 to 35% too narrow, by our tests."], "values": {"filled_shells": {"Y 4d": {"electrons_per_atom": 1.7, "centre_eV": null, "lower_mark_eV": null, "upper_mark_eV": -1.1}, "Br 4p": {"electrons_per_atom": 5.6, "centre_eV": -1.28, "lower_mark_eV": -2.3, "upper_mark_eV": -0.4}}, "shares_within_0.3_eV_of_the_valence_band_top_percent": {"Br 4p": 98, "Sr 4d": 1, "Y 4d": 1, "the rest": 1}, "shares_within_0.3_eV_of_the_conduction_band_bottom_percent": {"Y 4d": 75, "Br 4p": 10, "Sr 4d": 7, "the rest": 7}, "shares_of_the_highest_filled_state_percent": {"Br 4p": 99, "the rest": 1}, "shares_of_the_lowest_empty_state_percent": {"Y 4d": 68, "Sr 4d": 13, "Br 4p": 8, "the rest": 11}}, "structure": {"cell": {"a": 7.405, "c": 12.643}, "sites": [["Na", "2b", 0, 0, 0], ["Sr", "2c", "1/3", "2/3", 0.25], ["Y", "2d", "2/3", "1/3", 0.25], ["Br", "12i", 0.0247, 0.3557, 0.6235]], "relaxed_in": "r²SCAN+rVV10", "starting_structure": "a calculated one from the Alexandria database"}, "ground_state": {"method": "r²SCAN+rVV10", "program": "our DFT code", "energy_above_hull_meV_per_atom": 23, "magnetic_order": "none"}, "notes_on_the_results": {"notes": ["Part of Y 4d lies far down, among the s bands, which pull its lower mark down to −12.9 eV, and can pull its centre too, which comes out at −2.84 eV, so neither is given as a value."]}, "run_times": {"this_property": ["Our DFT code, r²SCAN+rVV10 single point with density of states, 2 runs (18 atoms, 48 k-points, 405-point k-mesh for the density of states): 49 to 54 s each on 16 vCPUs (Intel Xeon).", "Of these, the runs added for the analysis of the shells (methods run: r²SCAN+rVV10) used 14 vCPU-minutes.", "Of these, the runs added for the analysis of the band edges (methods run: r²SCAN+rVV10) used 13 vCPU-minutes.", "A calculation may also rest on runs that weren't added for it."]}}